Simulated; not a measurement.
{"formula": "K2Pb(SO4)2", "space_group": "R-3m", "property": "point defect", "of": {"defect": "Bi on Pb's site"}, "method": {"name": "r²SCAN supercell at one k-point, searched from several starting structures in PBEsol, corrected for its size, and set against HSE06's band edges", "program": "VASP 6.6.1, with our DFT code for the band edges and the permittivity, and pydefect 0.10.1 for the correction", "known_error": "Twenty donors' levels were 0.15 eV from measured ones on average, but the seven deeper than 0.1 eV were 0.4 off and the worst 1.4; formation energies were 0.5 eV off for Schottky and Frenkel pairs, nearly all in halides, and a like calculation of neutral oxygen vacancies was 0.8 eV off."}, "notes": ["Charges from +1 to −3 were calculated, in a supercell of 78 atoms whose images lie 10.9 Å apart. There, at one mean-value k-point, away from Γ, VASP relaxed 23 defect structures with PBEsol, and then, with r²SCAN, the best at each charge that the defect held. A relaxation stops, often at its first step in the second functional, once it is predicted to gain under 4 meV more in the first or 8 meV in the second, and that gain is counted. One that runs out of steps may have up to 50 meV left. The size correction (after Kumagai and Oba) uses a static permittivity of 8 to 45 by axis.", "Spin–orbit coupling is left out, and could move a level in the 6p shell of Bi by half an eV or more, though hardly one in its 6s shell.", "The remaining notes are on the crystal's structure and ground state.", "The gap in r²SCAN is typically 20 to 30% too narrow, by our tests.", "With spin–orbit coupling a gap in r²SCAN is usually too narrow, so it needn't be nearer the real one than the gap without."], "caution": "Some of these results are doubtful; see the notes after them.", "structure": {"cell": {"a": 5.495, "c": 20.831}, "sites": [["K", "6c", 0, 0, 0.2019], ["Pb", "3a", 0, 0, 0], ["S", "6c", 0, 0, 0.4022], ["O", "6c", 0, 0, 0.3315], ["O", "18h", 0.1471, 0.8529, 0.5734]], "relaxed_in": "r²SCAN", "starting_structure": "a measured one from the Crystallography Open Database"}, "values": {"host_band_gap_eV": 6.07, "stable_charges": [1, 0, -1], "further_charges_may_be_stable": true, "transition_levels": [{"charges": "+1/0", "above_valence_band_eV": 4.17, "below_conduction_band_eV": 1.89}, {"charges": "0/-1", "above_valence_band_eV": 4.69, "below_conduction_band_eV": 1.37}], "formation_energy_with_fermi_level_at_valence_band_top_eV": {"+1": -2.68, "0": 1.49, "-1": 6.19}, "formation_energy_with_fermi_level_in_mid_gap_eV": 0.35, "growth_for_these_energies": {"favours_the_defect": "most", "chemical_potentials_from_elements_at_0_K_eV": {"Bi": -0.59, "Pb": -1.57}, "in_equilibrium_with": ["solid K₂SO₄ from the Materials Project", "solid Bi₂S₃ from the Materials Project", "solid Bi₂O₂(SO₄) from OQMD", "solid KBi(SO₄)₂ (structure by analogy)"]}, "unpaired_electrons": {"+1": 0, "0": 1, "-1": 2}, "capture_of_a_carrier": {"charge_before": 0, "captures": "hole", "zero_phonon_line_eV": 4.17, "relaxation_energy_eV": 1.69, "mean_phonon_energy_meV": 52, "huang_rhys_factor": null, "classical_barrier_to_nonradiative_capture_eV": 0.91, "emission_peak_if_radiative_eV": 2.48, "emission_width_at_300_K_eV": 0.8}}, "ground_state": {"method": "r²SCAN", "program": "our DFT code", "energy_above_hull_meV_per_atom": 0, "magnetic_order": "none"}, "notes_on_the_results": {"notes": ["Aligned by the mean electrostatic potential, HSE06's valence-band top lies 0.67 eV below r²SCAN's, and its conduction-band bottom 0.25 eV above r²SCAN's, whose gap is 5.15 eV with the supercell's settings. These values leave out spin–orbit coupling, which narrows the ground state's gap by 0.72 eV. Unless it is said below, a deep level stays put while those edges move, so its depth changes by that edge's shift.", "At a charge of +1, it has 10 O at 2.43 to 3.37 Å, where Pb had 12 O at 2.63 to 3.17 Å (of which 2 O are now 3.61 to 3.67 Å away), and lies 0.3 Å off the site. At a charge of 0, with one unpaired electron and 85% of the atoms' spin on one Bi, it has 12 O at 2.47 to 3.26 Å, where Pb had 12 O at 2.63 to 3.17 Å. At a charge of −1, with two unpaired electrons and 85% of the atoms' spin on one Bi, it has 12 O at 2.53 to 3.33 Å, where Pb had 12 O at 2.63 to 3.17 Å. At a charge of −3, it has 4 O at 2.43 to 3.09 Å, where Pb had 12 O at 2.63 to 3.17 Å (of which 8 O are now 3.31 to 4.51 Å away), and lies 1.3 Å off the site, and 2 O atoms have moved 1.0 to 1.1 Å away from the defect's site.", "At a charge of 0 the defect can capture a hole from the valence-band top, which frees 4.17 eV. The atoms then move, by 8.6 amu^½ Å in mass-weighted distance, and give 1.69 eV to phonons, so the emission peaks at 2.48 eV. Of that relaxation, 0.59 eV is the correction for the cell's size, mostly for the ions' polarisation beyond it. The motion and its forces are only those within the cell. By the forces that set off that motion, the phonons' mean energy is 52 meV, and so the Huang–Rhys factor is 33. That makes the band 0.70 eV wide at half its height in the cold, and 0.80 eV at 300 K. The two states' parabolas cross 0.91 eV up, which is the classical barrier to capture without light. Any error in HSE06's gap passes into these energies. Stiff modes rule the phonons' mean energy, and far softer ones the atoms' motion, so that Huang–Rhys factor can't be trusted. The hole is taken from its band's edge, though by this method it first traps itself in this crystal, by 1.04 eV, which would lower the zero-phonon line by as much. In our tests in GaN, this method's emission peaks were 0.15 to 0.9 eV too low.", "At a charge of −3, but for the move of the conduction-band bottom to HSE06's, electrons are bound hardly more deeply than in the perfect crystal, if at all, and may lie on the host. So that charge isn't counted. Whether a charge more negative than −1 is stable isn't known, since that turns on an energy that this method can't give.", "These numbers aren't settled, and are only for information. With the Fermi level at the valence-band top, the formation energy came out at 11.73 eV at a charge of −2 and 17.10 eV at −3. Counted from the valence-band top, the runs put the level (−1/−3) at 5.46 eV.", "O₂ is taken as no richer than at 1000 K and 1 bar, and all else is at 0 K. With the Fermi level less than 2.68 eV above the valence-band top its energy is below zero, so it would form until it had pushed the Fermi level back.", "No charge more positive than +1 was calculated, so this Bi was never pentavalent, and a level may be missing low in the gap. Each charge's spin was chosen at a k-point that splits degenerate levels, and in PBEsol unless another came close there, so a higher one may be the true one. Only the nearest neighbours are listed, so longer bonds may be left out. In such a compound of Pb, HSE06's gap may be too wide as well as too narrow, and the levels' depths err with it. The edges' error also passes into the formation energies of charged states, and of those with a shallow or localised carrier.", "The remaining notes are on the crystal's structure and ground state.", "Learned potentials relaxed some other structures of this formula and put them higher, and DFT didn't calculate them, so one may still be lower."]}, "run_times": {"this_property": ["Our DFT code, r²SCAN single point, 2 runs (13 atoms): 7 s (108 k-points) and 9 s (245 k-points) on 4 vCPUs (AMD EPYC).", "Our DFT code, HSE06 single point with band energies (13 atoms, 36 k-points, bands at 3 k-points): 33 s on 16 vCPUs (AMD EPYC).", "Our DFT code, r²SCAN single point with band energies (13 atoms, 108 k-points, bands at 4 k-points): 6 s on 4 vCPUs (AMD EPYC).", "Our DFT code, r²SCAN DFPT Γ-point phonons, permittivity and Born charges with their ground state (13 atoms, 108 k-points, further k-points of its own for the field's response): 24 s on 16 vCPUs (AMD EPYC).", "pydefect, finite-size charge corrections, 25 runs: 2 to 4 s each on 4 vCPUs, summing to 75 s.", "Its runs, timed or not, include those on the perfect crystal, and any on an element, but not those behind its hull of competing phases."]}}